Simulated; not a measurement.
{"formula": "Ag2CoScF7", "space_group": "Imma", "property": "magnetic ground state among collinear orders", "method": {"name": "r²SCAN+U (U = 2.3 eV on Co)", "program": "dft", "known_error": "On oxides and halides with a U in our tests, it told rightly whether a magnet has a net moment or is an antiferromagnet in 158 of 184, missed measured ordered moments by 0.3 μB on average, and gave an order to 10 of 11 that really have none. Its competing phases and elements may have used one too. Put on one zero, their energies agreed within 0.13 meV per atom in nine of ten, but about one magnetic run in fifty ended in another state."}, "notes": ["The moments are spins alone, and a site's is that within a sphere whose radius is about 0.4 of its atom's shortest bond.", "In our tests on five chlorides and bromides, the gap in r²SCAN with a U was up to 1.5 eV too narrow. We have tested no fluoride, whose gap may be several eV too narrow."], "caution": "Some of these results are doubtful; see the notes after them.", "structure": {"cell": {"a": 7.486, "b": 10.544, "c": 7.804}, "sites": [["Ag", "4a", 0, 0, 0], ["Ag", "4c", 0.25, 0.25, 0.25], ["Co", "4d", 0.25, 0.25, 0.75], ["Sc", "4b", 0, 0, 0.5], ["F", "4e", 0, 0.25, 0.8369], ["F", "8h", 0, 0.0941, 0.271], ["F", "16j", 0.1982, 0.1186, 0.5646]], "relaxed_in": "r²SCAN+U (U = 2.3 eV on Co)", "starting_structure": "a calculated one from the Materials Cloud three-dimensional crystals database, as copied in the data set Massive Atomic Diversity"}, "values": {"magnetic_order": "antiferromagnetic", "kind_of_order_is_decided_in_this_method": true, "net_moment_μB_per_formula_unit": 0.0, "site_moments_μB": {"Co": [2.62, -2.62]}, "list_of_orders": [{"order": "spins opposed in all of the Co–Co pairs at 3.74 Å and none at 6.56 Å", "energy_meV_per_magnetic_atom": -6.3}, {"order": "spins opposed in all of the Co–Co pairs at 3.74 Å and half at 6.56 Å", "energy_meV_per_magnetic_atom": -6.3}, {"order": "the ground state's order (spins opposed in all of the Co–Co pairs at 3.74 Å and all at 6.56 Å)", "energy_meV_per_magnetic_atom": -6.2}, {"order": "spins opposed in half of the Co–Co pairs at 3.74 Å and half at 6.56 Å", "energy_meV_per_magnetic_atom": -3.2}, {"order": "parallel spins", "energy_meV_per_magnetic_atom": 0}]}, "ground_state": {"method": "r²SCAN+U", "program": "dft", "energy_above_hull_meV_per_atom": 19}, "notes_on_the_results": {"notes": ["By their coarse meshes of k-points, the list's energies can be several meV off.", "Spins are opposed in all of the Co–Co pairs at 3.74 Å. The spins form alternating (110) layers, 3.1 Å apart. The pairs that F bridges at over 140° are Co–F–Co at 3.74 Å (140°), all opposed.", "This is the lowest state found from eight collinear starts. The list's distances and energies, per Co, are from rougher runs with fewer k-points, on the structure relaxed from parallel spins. With the two compared states relaxed and with the full k-points, this state lies 6.4 meV per Co below parallel spins. The order that is lowest in the list has no final run to set against this one, so the pattern of the opposed spins is in doubt. The list leaves out further states, from −0.4 up.", "The electrons with a U may settle in several states, and this is the lowest that a search found in this cell."]}}